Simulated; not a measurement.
{"formula": "Sr2InMoO6", "space_group": "I4/mmm", "property": "magnetic ordering temperature, exchange couplings and magnons", "method": {"name": "r²SCAN+U (U = 2.7 eV on Mo) fit to collinear orders' energies, with a classical Monte Carlo", "program": "The DFT code and UppASD 6.0.2", "known_error": "On oxides and fluorides with a U it was mostly too low, and came within a quarter of the measured ordering temperature for 7 of 9 in our first test but only 1 of 11 in a second, where it gave 0.1 to 2 times the measured one, and it was far too high for a ferromagnetic iodide."}, "notes": ["The couplings are from the energies of collinear orders, with the relaxed crystal held. 14 runs were made, in cells of up to 40 atoms. The k-meshes have 16 to 36 points.", "The Curie–Weiss temperature is much rougher than an ordering temperature, and can have the wrong sign where couplings compete.", "A coupling's neighbours are the number of such pairs that an atom of its first site has, on average.", "With the same couplings, quantum spins S would have mean-field and Curie–Weiss temperatures (S + 1)/S times as large as these classical ones.", "With a U the couplings and magnons may still be too strong. Classical spins order too low, which can hide that in the temperature.", "The remaining notes are on the crystal's structure and ground state.", "The gap in r²SCAN+U may be too narrow, but a U on Mo or W can also open a gap in a crystal that is really a metal.", "r²SCAN+U can choose the wrong magnetic order, or give one to a crystal that really has none.", "A U can give moments to a compound with one d electron that really has none, as it does the metal SrVO₃, and VO₂, whose ions really pair."], "caution": "Some of these results are doubtful; see the notes after them.", "structure": {"cell": {"a": 5.798, "c": 8.01}, "sites": [["Sr", "4d", 0, 0.5, 0.25], ["In", "2a", 0, 0, 0], ["Mo", "2b", 0, 0, 0.5], ["O", "4e", 0, 0, 0.2642], ["O", "8h", 0.2572, 0.2572, 0]], "relaxed_in": "r²SCAN+U (U = 2.7 eV on Mo)", "starting_structure": "a calculated one from the Alexandria database"}, "values": {"neel_temperature_K": 14, "mean_field_temperature_K": 36, "curie_weiss_temperature_K": -38, "model_keeps_the_order": true, "magnon_bandwidth_meV": 19, "fastest_magnon_speed_km_per_s": 12, "mean_spins_with_what_they_induce_μB": {"Mo": 1.0}, "chief_couplings": [{"pair": "Mo–Mo", "distance_Å": 5.73, "neighbours": 8, "spins": "half opposed", "J_meV": 0.03}, {"pair": "Mo–Mo", "distance_Å": 5.8, "neighbours": 4, "spins": "opposed", "J_meV": -2.42}, {"pair": "Mo–Mo", "distance_Å": 8.2, "neighbours": 4, "spins": "parallel", "J_meV": -0.1}]}, "ground_state": {"method": "r²SCAN+U", "program": "dft", "energy_above_hull_meV_per_atom": 48, "magnetic_order": "antiferromagnetic"}, "notes_on_the_results": {"notes": ["They are fitted to E = −Σ J e·e over pairs of unit vectors, so a positive J favours parallel spins. There are 4 couplings, out to 8.2 Å, which take in those of longer bonds. Of the couplings, 1 is too small to tell from none, and taken as none. The fit misses the energies by 0.03 meV per spin, where those energies span 9.8 meV per spin.", "All of one atom's couplings add up to: Mo +9.26 meV. In such a sum each counts as positive where it favours this order. In the model, parallel spins lie 9.5 meV per spin above this order, with the structure held.", "In the model this order is stable against every small turn, so no spiral, canting or other order lies lower.", "In one direction its order has next to no stiffness, since its layers or chains are hardly coupled or since couplings cancel, and a lone layer or chain of such spins never quite orders. So the Monte Carlo's figure is only an estimate: the temperature at which the order spreads across the finite sample that was simulated, or across one of its layers. Whether and where the real crystal orders would depend on its anisotropy and on quantum fluctuations, which are left out.", "The magnons are from linear spin-wave theory without anisotropy. The long waves' speed in the slowest direction couldn't be settled."]}, "run_times": {"this_property": ["r²SCAN+U single point, 14 runs (spin-polarised): from 20 s (20 atoms, 32 k-points) to 1.8 min (40 atoms, 16 k-points) on 4 vCPUs (Intel Xeon), summing to 9.4 min.", "UppASD, classical Heisenberg Monte Carlo temperature scan with the model's ground state and spin waves (2 spins and 16 couplings per cell, supercells of some thousands of spins): 38 s on 16 vCPUs (AMD EPYC).", "Together these used 48 vCPU-minutes."]}}